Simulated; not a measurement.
{"formula": "CoHf3Se6", "space_group": "R-3", "property": "relaxed structure and formation energy", "method": {"name": "r²SCAN", "program": "dft", "known_error": "On magnetic metals in our tests, it missed measured formation enthalpies by 0.08 eV per atom and volumes by 2% on average. Its competing phases and elements may have used any of our builds. Put on one zero, their energies agreed within 0.13 meV per atom in nine of ten, but about one magnetic run in fifty ended in another state."}, "notes": ["A learned potential took the relaxation's first steps, and DFT finished it. No distortion of lower symmetry was looked for, except any that an order of spins or orbitals brings, so the crystal may be unstable against one.", "The values with spin–orbit coupling rest on a further run, with no atom moved and the spins started along c. All the others leave it out.", "The hull is built from a list of measured and predicted phases of these elements, in the same method. Most of those were relaxed by a learned potential and then loosely by DFT, which in a few left the potential's cell as it was.", "In our tests the cohesive energies of 22 transition metals missed by 0.4 eV per atom on average, and a compound carries its elements' errors in proportion.", "The states at the Fermi level are averaged over about 0.1 eV.", "A label such as Hf1 counts that element's sites, in the structure's order.", "Our list of phases has no other structure of this formula, so none was compared.", "Without a U, r²SCAN can turn an insulating sulfide or selenide with moments into a metal, as r²SCAN did GaV₄S₈ in our tests, though most such metals had no gap in HSE06 either.", "r²SCAN can give a metal moments that are too large, or that the real one lacks, and can choose the wrong order.", "r²SCAN puts the magnetic metals Cr, Fe and Co too low in energy beside many of their compounds, so this crystal's energy above the hull may be too high."], "caution": "Some of these results are doubtful; see the notes after them.", "structure": {"cell": {"a": 6.459, "c": 18.339}, "sites": [["Co", "3a", 0, 0, 0], ["Hf", "3b", 0, 0, 0.5], ["Hf", "6c", 0, 0, 0.1664], ["Se", "18f", -0.0001, 0.3325, 0.4129]], "relaxed_in": "r²SCAN", "before_relaxation": {"source": "a guess, made by putting other elements into a known structure and scaling its cell", "space_group": "R-3", "cell": {"a": 6.418, "c": 18.583}, "sites": [["Co", "3a", 0, 0, 0], ["Hf", "3b", 0, 0, 0.5], ["Hf", "6c", 0, 0, 0.1671], ["Se", "18f", 0.0002, 0.3324, 0.411]]}}, "values": {"formation_energy_eV_per_atom": -1.31, "energy_above_hull_meV_per_atom": 89, "cohesive_energy_eV_per_atom": 5.21, "band_gap_eV": 0.0, "states_at_fermi_level_per_eV_per_atom": 0.35, "unenhanced_sommerfeld_coefficient_mJ_per_K2_per_mol_of_atoms": 0.82, "density_g_per_cm3": 8.03, "volume_Å3_per_atom": 22.08, "magnetic_order": "antiferromagnetic", "kind_of_order_is_decided_in_this_method": false, "net_moment_μB_per_formula_unit": 0.0, "formation_energy_with_spin_orbit_eV_per_atom": -1.307, "band_gap_with_spin_orbit_eV": 0.0, "states_at_fermi_level_with_spin_orbit_per_eV_per_atom": 0.35, "dimensions_of_bonding": 3, "is_polar": false, "nearest_neighbours_Å": {"Co–Se": 2.6, "Hf–Se": 2.68}, "neighbours": {"Co": "6 Se at 2.60 Å and 2 Hf at 3.05 Å [CoSe₆ octahedron]", "Hf1": "6 Se at 2.68 Å [HfSe₆ octahedron]", "Hf2": "6 Se (3 at 2.68 and 3 at 2.69 Å) and 1 Co at 3.05 Å [HfSe₆ octahedron]", "Se": "1 Co at 2.60 Å and 3 Hf (2 at 2.68 and 1 at 2.69 Å)"}, "shortest_distances_of_other_pairs_Å": {"Hf–Hf": 3.73}, "lowest_mixture_of_other_formulas": [{"formula": "HfSe2", "space_group": "P-3m1", "share_of_atoms": 0.9, "formation_energy_eV_per_atom": -1.554, "structure_is_from": "the Materials Project"}, {"formula": "Co", "share_of_atoms": 0.1}], "energy_above_that_mixture_meV_per_atom": 89}, "notes_on_the_results": {"notes": ["Through its 6 Se, Co shares faces with 2 Hf, and corners with 12 Hf. Through its 6 Se, Hf1 shares edges with 6 Hf, and corners with 6 Co. Through its 6 Se, Hf2 shares a face with 1 Co, edges with 6 Hf, and corners with 3 Co.", "The formation energy is relative to ferromagnetic fcc Co (lower in r²SCAN than its usual form), hcp Hf and trigonal Se.", "The magnetic order is undecided, since the lowest states are too close to rank with confidence."]}, "run_times": {"relaxation_and_ground_state": ["The learned potential PET-OMat, first guess at the structure, which DFT may not use (10 atoms): 8 s on 4 vCPUs (Intel Xeon).", "r²SCAN single point, 5 runs (10 atoms): from 11 s to 23 s (both of those: 4×4×4 k-mesh, spin-polarised, light settings) on 4 vCPUs (AMD EPYC), summing to 82 s.", "r²SCAN single point, 8 runs (spin-polarised): from 7 s (10 atoms, 196 k-points, light settings) to 2.0 min (20 atoms, 256 k-points) on 16 vCPUs, summing to 4.5 min.", "r²SCAN relaxation (10 atoms, 200 k-points, spin-polarised, 6 steps): 28 s on 16 vCPUs (AMD EPYC).", "r²SCAN single point with band energies (20 atoms, 256 k-points, bands at 274 k-points, spin-polarised): 8.4 min on 16 vCPUs (Intel Xeon).", "r²SCAN single point with density of states (20 atoms, 60 k-points, 480-point k-mesh for the density of states, spin-polarised): 87 s on 16 vCPUs (AMD EPYC).", "r²SCAN+SOC single point with density of states (20 atoms, 60 k-points, 480-point k-mesh for the density of states): 7.0 min on 16 vCPUs (AMD EPYC).", "Together these used 5.9 vCPU-hours."]}}